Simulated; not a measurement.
{"material": "amorphous Al₀.₈Si₀.₂O₁.₆ on monolayer WSe₂", "family": "amorphous insulators on monolayer channels", "design": {"channel": "WSe2", "host": "Al", "guest": "Si", "share": 0.2, "nitrogen": 0}, "what": "one cell of amorphous Al₀.₈Si₀.₂O₁.₆", "formula": "Al36O72Si9", "method": "Quenched from the melt with the learned potential PET-MAD, which also gave the vibrations, and relaxed with its cell in r²SCAN (our DFT code). The gap with vibrations is from one snapshot, so its difference from the gap at rest is noisy. A gap is at Γ. It passes over one filled level for every 20 anions, and up to as many empty ones that are spread over fewer than ten atoms. Our DFT code is version 0.2.0, and VASP is version 6.6.1, in our patched build r10. PET-MAD gives forces in two ways, as the gradient of its energy and by a quicker direct prediction, which needn't agree with it. This cell was quenched with the gradient, and the glasses in the method's own check against measurements with the direct forces. The optical permittivity is from r²SCAN in VASP.", "check_against_measurements": {"summary": "This method failed its check, against 20 barriers for holes by photoemission on MoS₂ and WS₂ of one or more layers. A change of insulator was 1.31 eV off (root mean square), where 0.5 was allowed and predicting no change gives 1.28. The values were 1.0 eV off, and the worst, one each of TiO₂ and ZnO, 2.5 eV. Three changes of channel on silica were 0.95 eV off, against 0.57. Six conduction edges by internal photoemission were from 0.4 eV too low to 1.4 eV too high. These figures are from before hydrogen was tethered to the anions in the melt. The channel's gap, which the barrier for electrons subtracts, is unchecked, as are the density, the permittivity and the bonds.", "properties": {}}, "caveats": ["By our own rule, a cell is partly crystallised if its cations' strongest Bragg peak is over half a perfect crystal's. Glassy ones have 0.15 to 0.4 of it, and some lie between.", "The hybrid's gaps of these glasses can miss those of real films by about 2 eV either way. Silica's is 9.9 eV against a measured 8.9 (Afanas'ev and Stesmans, 2000)."], "quench_ps": 13.8, "partly_crystallised": false, "density_g_cm3": 2.859, "optical_permittivity_zz": 2.591, "gap_ev": {"r2scan": 4.55, "hse06": 5.663, "dielectric_dependent_pbe0": 7.796, "dielectric_dependent_pbe0_with_vibrations": 7.496}, "cations": {"Al": {"anions_around": 4.444, "median_bond_angstrom": 1.809}, "Si": {"anions_around": 4.0, "median_bond_angstrom": 1.632}}, "largest_force_left_ev_angstrom": 0.03, "structure_from_learned_potential": {"lattice_angstrom": [[11.23, 0.0, 0.0], [0.0, 11.23, 0.0], [0.0, 0.0, 11.23]], "sites_fractional": [["O", 0.2913, 0.5521, 0.5138], ["Al", 0.8158, 0.4903, 0.7099], ["O", 0.7373, 0.8425, 0.2214], ["O", 0.8064, 0.6723, 0.9566], ["Al", 0.7517, 0.7031, 0.2749], ["O", 0.4972, 0.5808, 0.8876], ["Si", 0.0456, 0.3703, 0.7639], ["Si", 0.7242, 0.712, 0.851], ["Al", 0.9274, 0.313, 0.0981], ["O", 0.1838, 0.1895, 0.4856], ["O", 0.3165, 0.2114, 0.2779], ["Al", 0.1035, 0.4894, 0.9884], ["O", 0.3669, 0.0441, 0.5007], ["Al", 0.5713, 0.6792, 0.4806], ["O", 0.4156, 0.4858, 0.32], ["O", 0.3775, 0.4429, 0.7126], ["Al", 0.3054, 0.0589, 0.813], ["Al", 0.5643, 0.9518, 0.8913], ["O", 0.0888, 0.8153, 0.3109], ["Si", 0.9427, 0.6178, 0.4704], ["O", 0.1228, 0.4277, 0.6563], ["O", 0.2036, 0.2003, 0.0717], ["O", 0.7884, 0.585, 0.1729], ["O", 0.7024, 0.5983, 0.7571], ["O", 0.1318, 0.3671, 0.8852], ["Al", 0.454, 0.7268, 0.8489], ["O", 0.936, 0.2867, 0.4707], ["O", 0.9595, 0.9766, 0.1669], ["Al", 0.2919, 0.8932, 0.017], ["O", 0.7794, 0.0518, 0.0828], ["O", 0.9636, 0.1837, 0.0254], ["Al", 0.2597, 0.3015, 0.9714], ["O", 0.1932, 0.0487, 0.7024], ["O", 0.9486, 0.9753, 0.9224], ["O", 0.2446, 0.8478, 0.5639], ["O", 0.8666, 0.5942, 0.595], ["O", 0.9924, 0.2448, 0.7228], ["Al", 0.0417, 0.9616, 0.3173], ["Al", 0.5086, 0.5701, 0.2311], ["O", 0.2038, 0.9826, 0.9147], ["O", 0.6971, 0.0155, 0.8494], ["Si", 0.9183, 0.3704, 0.3601], ["Al", 0.9213, 0.9844, 0.539], ["Al", 0.079, 0.9776, 0.7989], ["O", 0.4476, 0.7794, 0.475], ["Al", 0.8058, 0.7472, 0.6178], ["Al", 0.8338, 0.9627, 0.809], ["Si", 0.1287, 0.7339, 0.2022], ["O", 0.7813, 0.4102, 0.336], ["O", 0.9281, 0.8245, 0.5666], ["O", 0.778, 0.3462, 0.6531], ["O", 0.9953, 0.496, 0.4049], ["Al", 0.2127, 0.0427, 0.5448], ["O", 0.5363, 0.5326, 0.5465], ["O", 0.5864, 0.4729, 0.1321], ["Al", 0.6281, 0.2986, 0.6487], ["Al", 0.8909, 0.2389, 0.6071], ["O", 0.2101, 0.4003, 0.3542], ["O", 0.4108, 0.3659, 0.9534], ["O", 0.244, 0.6585, 0.7039], ["O", 0.0783, 0.6629, 0.5044], ["Al", 0.52, 0.5373, 0.724], ["Al", 0.2821, 0.493, 0.2134], ["O", 0.2224, 0.7993, 0.1176], ["Al", 0.7284, 0.4409, 0.1928], ["Al", 0.4174, 0.4568, 0.4734], ["O", 0.6001, 0.7883, 0.8769], ["O", 0.4641, 0.6919, 0.6954], ["O", 0.1445, 0.0651, 0.2701], ["O", 0.091, 0.8258, 0.7503], ["Si", 0.4736, 0.0045, 0.1516], ["O", 0.4381, 0.9798, 0.8084], ["Si", 0.2379, 0.1277, 0.187], ["O", 0.0775, 0.9719, 0.498], ["Al", 0.4773, 0.1591, 0.5331], ["Al", 0.8987, 0.6099, 0.0643], ["O", 0.9555, 0.4598, 0.0406], ["O", 0.9371, 0.4607, 0.7963], ["O", 0.3183, 0.7778, 0.9023], ["O", 0.8139, 0.108, 0.5561], ["O", 0.3866, 0.3006, 0.48], ["Al", 0.2478, 0.5108, 0.6653], ["O", 0.483, 0.9424, 0.2784], ["Al", 0.0915, 0.816, 0.5798], ["Al", 0.4667, 0.935, 0.4322], ["O", 0.4979, 0.2085, 0.6839], ["Al", 0.8104, 0.9737, 0.2431], ["O", 0.1144, 0.6189, 0.9136], ["Al", 0.1578, 0.5432, 0.4163], ["O", 0.9431, 0.0064, 0.7052], ["O", 0.7635, 0.306, 0.1154], ["O", 0.6784, 0.7628, 0.5431], ["O", 0.3176, 0.2118, 0.8444], ["Al", 0.7002, 0.124, 0.4464], ["O", 0.6162, 0.2496, 0.4987], ["O", 0.2163, 0.4333, 0.0832], ["Al", 0.6936, 0.1651, 0.1484], ["O", 0.1933, 0.613, 0.2741], ["O", 0.3271, 0.0226, 0.1289], ["O", 0.7304, 0.1135, 0.2935], ["O", 0.5797, 0.0323, 0.4862], ["Si", 0.2621, 0.2689, 0.4002], ["O", 0.8008, 0.8063, 0.7673], ["O", 0.5458, 0.1265, 0.1278], ["Al", 0.3439, 0.7349, 0.594], ["O", 0.8935, 0.9747, 0.3795], ["O", 0.9797, 0.3224, 0.2419], ["Al", 0.4331, 0.3128, 0.7946], ["O", 0.3943, 0.5792, 0.1225], ["O", 0.8579, 0.6844, 0.3834], ["O", 0.6056, 0.6484, 0.3241], ["Al", 0.4731, 0.4936, 0.0134], ["O", 0.4847, 0.9191, 0.0324], ["Si", 0.9224, 0.0493, 0.0466], ["Al", 0.1819, 0.7247, 0.8308], ["O", 0.0185, 0.6771, 0.1307], ["O", 0.5808, 0.3939, 0.7636]]}, "structure_after_r2scan": {"lattice_angstrom": [[11.53, 0.189, -0.146], [0.189, 10.814, 0.182], [-0.146, 0.182, 11.076]], "sites_fractional": [["O", 0.2893, 0.5546, 0.5156], ["Al", 0.8176, 0.4784, 0.7165], ["O", 0.7378, 0.8512, 0.2237], ["O", 0.8074, 0.675, 0.9542], ["Al", 0.7479, 0.7051, 0.2779], ["O", 0.4925, 0.5962, 0.8884], ["Si", 0.0547, 0.3677, 0.7658], ["Si", 0.7263, 0.711, 0.842], ["Al", 0.927, 0.313, 0.1059], ["O", 0.1852, 0.1801, 0.4699], ["O", 0.3272, 0.1991, 0.2752], ["Al", 0.1049, 0.4931, 0.992], ["O", 0.3705, 0.0371, 0.5076], ["Al", 0.568, 0.6785, 0.4815], ["O", 0.4157, 0.4895, 0.3289], ["O", 0.3805, 0.4383, 0.7104], ["Al", 0.3066, 0.0519, 0.8122], ["Al", 0.5794, 0.9567, 0.8828], ["O", 0.0781, 0.8149, 0.3256], ["Si", 0.9416, 0.6037, 0.4734], ["O", 0.1265, 0.4224, 0.6525], ["O", 0.2063, 0.2001, 0.0702], ["O", 0.7862, 0.5863, 0.1757], ["O", 0.7036, 0.5896, 0.7582], ["O", 0.1451, 0.3759, 0.8846], ["Al", 0.4482, 0.7595, 0.8402], ["O", 0.9391, 0.2722, 0.4974], ["O", 0.9614, 0.9797, 0.1593], ["Al", 0.264, 0.8917, 0.0186], ["O", 0.7801, 0.0634, 0.0761], ["O", 0.9621, 0.1922, 0.0165], ["Al", 0.2693, 0.3054, 0.9746], ["O", 0.2012, 0.051, 0.6947], ["O", 0.9418, 0.9789, 0.9123], ["O", 0.2354, 0.8462, 0.5486], ["O", 0.8644, 0.5841, 0.5962], ["O", 0.0094, 0.233, 0.7413], ["Al", 0.0427, 0.9714, 0.3119], ["Al", 0.5064, 0.5721, 0.2373], ["O", 0.1918, 0.9919, 0.9097], ["O", 0.6995, 0.0284, 0.8265], ["Si", 0.9193, 0.3496, 0.375], ["Al", 0.9165, 0.9911, 0.5236], ["Al", 0.0783, 0.9966, 0.7858], ["O", 0.4411, 0.7763, 0.4647], ["Al", 0.8051, 0.747, 0.6035], ["Al", 0.8336, 0.9647, 0.7947], ["Si", 0.1128, 0.7376, 0.2118], ["O", 0.7854, 0.3987, 0.346], ["O", 0.9237, 0.8289, 0.561], ["O", 0.781, 0.3233, 0.6793], ["O", 0.9966, 0.4806, 0.4072], ["Al", 0.2163, 0.0283, 0.5368], ["O", 0.5333, 0.5324, 0.5543], ["O", 0.5838, 0.4732, 0.1405], ["Al", 0.6322, 0.2855, 0.6663], ["Al", 0.8947, 0.2081, 0.6346], ["O", 0.2163, 0.3977, 0.3489], ["O", 0.4128, 0.3703, 0.9578], ["O", 0.2404, 0.6583, 0.7066], ["O", 0.0717, 0.6522, 0.5092], ["Al", 0.5169, 0.5414, 0.7318], ["Al", 0.2855, 0.5003, 0.2167], ["O", 0.1994, 0.8064, 0.1251], ["Al", 0.7266, 0.4422, 0.2018], ["Al", 0.4175, 0.4535, 0.4849], ["O", 0.6063, 0.7919, 0.8598], ["O", 0.454, 0.7009, 0.6911], ["O", 0.1651, 0.042, 0.2597], ["O", 0.0886, 0.8377, 0.7401], ["Si", 0.4896, 0.0097, 0.1398], ["O", 0.4352, 0.95, 0.8157], ["Si", 0.252, 0.1162, 0.1809], ["O", 0.0706, 0.9794, 0.4967], ["Al", 0.4774, 0.1547, 0.5427], ["Al", 0.8956, 0.613, 0.0701], ["O", 0.965, 0.4623, 0.0513], ["O", 0.9456, 0.4581, 0.797], ["O", 0.309, 0.7793, 0.9097], ["O", 0.7988, 0.1013, 0.55], ["O", 0.3836, 0.2929, 0.485], ["Al", 0.2472, 0.5062, 0.6695], ["O", 0.4878, 0.9481, 0.2723], ["Al", 0.0848, 0.8159, 0.5694], ["Al", 0.4678, 0.9368, 0.4263], ["O", 0.5041, 0.1937, 0.698], ["Al", 0.8111, 0.9834, 0.2352], ["O", 0.1049, 0.6328, 0.9204], ["Al", 0.1547, 0.5348, 0.4189], ["O", 0.9386, 0.0304, 0.6932], ["O", 0.7669, 0.316, 0.1125], ["O", 0.673, 0.7653, 0.5386], ["O", 0.3291, 0.2045, 0.8528], ["Al", 0.6876, 0.1337, 0.4419], ["O", 0.6084, 0.2578, 0.5104], ["O", 0.2234, 0.4386, 0.0856], ["Al", 0.6877, 0.1776, 0.139], ["O", 0.1862, 0.6135, 0.2773], ["O", 0.3423, 0.0132, 0.1069], ["O", 0.7201, 0.1222, 0.2884], ["O", 0.5757, 0.035, 0.4815], ["Si", 0.2694, 0.26, 0.3946], ["O", 0.8025, 0.8058, 0.7551], ["O", 0.5414, 0.1474, 0.1212], ["Al", 0.3367, 0.728, 0.5819], ["O", 0.8988, 0.9937, 0.3657], ["O", 0.9733, 0.2947, 0.2558], ["Al", 0.4401, 0.3073, 0.8032], ["O", 0.3936, 0.5889, 0.1263], ["O", 0.8547, 0.6804, 0.3881], ["O", 0.6076, 0.647, 0.3264], ["Al", 0.4713, 0.5031, 0.0159], ["O", 0.5402, 0.9301, 0.0331], ["Si", 0.9192, 0.0548, 0.0361], ["Al", 0.1774, 0.7294, 0.829], ["O", 0.0024, 0.6885, 0.1416], ["O", 0.5795, 0.3882, 0.7751]]}, "run_times": ["r²SCAN and HSE06 on the channel in our DFT code, 2 runs (3 to 12 atoms): 24 to 45 s each on 16 vCPUs (AMD EPYC, Intel Xeon).", "melt and quench of the film with PET-MAD, 16 runs (155 atoms): 1,679 to 3,395 s each on 4 vCPUs (AMD EPYC, Intel Xeon).", "relaxation of the sheet on the film with PET-MAD and D3, 16 runs (191 atoms): 512 to 1,064 s each on 4 vCPUs (AMD EPYC).", "r²SCAN+rVV10 relaxation of the stack in our DFT code, 16 runs (191 atoms): 76 to 175 s each on 16 vCPUs (AMD EPYC, Intel Xeon).", "melt, quench and vibrations of the glass with PET-MAD, on its energy's gradient, 6 runs (117 atoms): 5,749 to 5,872 s each on 4 vCPUs (AMD EPYC).", "r²SCAN relaxation of the glass in our DFT code, 6 runs (117 atoms): 71 to 146 s each on 16 vCPUs (AMD EPYC).", "levels of the glass in our DFT code, once with HSE06 and twice with dielectric-dependent PBE0, 6 runs (117 atoms): 137 to 496 s each on 16 vCPUs (AMD EPYC, Intel Xeon)."]}